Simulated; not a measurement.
{"formula": "Cr5Ta3N4", "space_group": "P4mm", "property": "relaxed structure and formation energy", "method": {"name": "r²SCAN", "program": "dft", "known_error": "On magnetic metals in our tests, it missed measured formation enthalpies by 0.08 eV per atom and volumes by 2% on average. Its competing phases and elements may have used any of our builds. Put on one zero, their energies agreed within 0.13 meV per atom in nine of ten, but about one magnetic run in fifty ended in another state."}, "notes": ["A learned potential took the relaxation's first steps, and DFT finished it. No distortion of lower symmetry was looked for, except any that an order of spins or orbitals brings, so the crystal may be unstable against one.", "The values with spin–orbit coupling rest on a further run, with no atom moved and the spins started along c. All the others leave it out.", "The hull is built from a list of measured and predicted phases of these elements, in the same method. Most of those were relaxed by a learned potential and then loosely by DFT, which in a few left the potential's cell as it was.", "In our tests the cohesive energies of 22 transition metals missed by 0.4 eV per atom on average, and a compound carries its elements' errors in proportion.", "The states at the Fermi level are averaged over about 0.1 eV.", "A label such as Cr1 counts that element's sites, in the structure's order.", "Our list of phases has no other structure of this formula, so none was compared.", "The relaxed crystal is itself among the listed phases, one from the Materials Project.", "r²SCAN can give a metal moments that are too large, or that the real one lacks, and can choose the wrong order.", "r²SCAN puts the magnetic metals Cr, Fe and Co too low in energy beside many of their compounds, so this crystal's energy above the hull may be too high."], "caution": "Some of these results are doubtful; see the notes after them.", "values": {"formation_energy_eV_per_atom": -0.754, "energy_above_hull_meV_per_atom": 69, "cohesive_energy_eV_per_atom": 5.79, "band_gap_eV": 0.0, "states_at_fermi_level_per_eV_per_atom": 0.26, "unenhanced_sommerfeld_coefficient_mJ_per_K2_per_mol_of_atoms": 0.62, "density_g_per_cm3": 10.84, "volume_Å3_per_atom": 10.96, "magnetic_order": "ferrimagnetic", "kind_of_order_is_decided_in_this_method": false, "net_moment_μB_per_formula_unit": 1.58, "formation_energy_with_spin_orbit_eV_per_atom": -0.751, "band_gap_with_spin_orbit_eV": 0.0, "states_at_fermi_level_with_spin_orbit_per_eV_per_atom": 0.27, "dimensions_of_bonding": 3, "is_polar": true, "nearest_neighbours_Å": {"Cr–N": 1.93, "Ta–N": 2.14}, "neighbours": {"Cr1": "1 N at 2.08 Å, 9 Cr (4 at 2.49, 4 at 3.00 and 1 at 3.06 Å) and 4 Ta at 2.74 Å", "Cr2": "5 N (1 at 2.11 and 4 at 2.13 Å), 9 Cr (4 at 2.75, 4 at 3.00 and 1 at 3.06 Å) and 4 Ta at 3.20 Å", "Cr3": "1 N at 2.06 Å, 8 Cr (4 at 2.48 and 4 at 3.00 Å) and 5 Ta (4 at 2.77 and 1 at 3.02 Å)", "Cr4": "1 N at 1.93 Å, 12 Cr (4 at 2.49, 4 at 2.75 and 4 at 3.00 Å) and 1 Ta at 3.05 Å", "Cr5": "1 N at 2.08 Å, 8 Cr (4 at 2.48 and 4 at 3.00 Å) and 5 Ta (4 at 2.73 and 1 at 3.08 Å)", "Ta1 and Ta3": "5 N at 2.15 to 2.31 Å, 5 Cr at 2.73 to 3.05 Å and 8 Ta (4 at 3.00 and 4 at 3.39 Å)", "Ta2": "5 N (4 at 2.14 and 1 at 2.21 Å), 9 Cr (4 at 2.77, 1 at 3.08 and 4 at 3.20 Å) and 4 Ta at 3.00 Å", "N1": "2 Cr at 2.06 and 2.11 Å and 4 Ta at 2.14 Å [NCr₂Ta₄ octahedron, angles 83 to 97°]", "N2 and N4": "1 Cr at 2.08 Å and 5 Ta at 2.15 to 2.31 Å [NCrTa₅ octahedron, angles 80 to 100°]", "N3": "5 Cr (1 at 1.93 and 4 at 2.13 Å) and 1 Ta at 2.21 Å [NCr₅Ta octahedron, uneven bonds, angles 85 to 95°]"}, "lowest_mixture_of_other_formulas": [{"formula": "TaN", "space_group": "P-62m", "share_of_atoms": 0.5, "formation_energy_eV_per_atom": -1.359, "structure_is_from": "the Materials Project"}, {"formula": "Cr", "share_of_atoms": 0.333}, {"formula": "CrN", "space_group": "Fm-3m", "share_of_atoms": 0.167, "formation_energy_eV_per_atom": -0.862, "structure_is_from": "the Materials Project"}], "energy_above_that_mixture_meV_per_atom": 69}, "structure": {"cell": {"a": 2.997, "c": 14.641}, "sites": [["Cr", "1a", 0, 0, 0], ["Cr", "1a", 0, 0, 0.2088], ["Cr", "1a", 0, 0, 0.4938], ["Cr", "1b", 0.5, 0.5, 0.0894], ["Cr", "1b", 0.5, 0.5, 0.5822], ["Ta", "1a", 0, 0, 0.7], ["Ta", "1b", 0.5, 0.5, 0.3722], ["Ta", "1b", 0.5, 0.5, 0.8811], ["N", "1a", 0, 0, 0.3532], ["N", "1a", 0, 0, 0.8578], ["N", "1b", 0.5, 0.5, 0.2213], ["N", "1b", 0.5, 0.5, 0.7244]], "relaxed_in": "r²SCAN", "before_relaxation": {"source": "a calculated one from the Materials Project", "space_group": "P4mm", "cell": {"a": 2.987, "c": 14.579}, "sites": [["Cr", "1a", 0, 0, 0], ["Cr", "1a", 0, 0, 0.2022], ["Cr", "1a", 0, 0, 0.4926], ["Cr", "1b", 0.5, 0.5, 0.0888], ["Cr", "1b", 0.5, 0.5, 0.5793], ["Ta", "1a", 0, 0, 0.6983], ["Ta", "1b", 0.5, 0.5, 0.3699], ["Ta", "1b", 0.5, 0.5, 0.8808], ["N", "1a", 0, 0, 0.3511], ["N", "1a", 0, 0, 0.8562], ["N", "1b", 0.5, 0.5, 0.2172], ["N", "1b", 0.5, 0.5, 0.7216]]}}, "notes_on_the_results": {"notes": ["Through its 1 to 5 N, each Cr shares edges with 0 to 4 Cr and 0 to 4 Ta, and corners with 0 to 9 Cr (Cr–N–Cr 85 to 180°) and 0 to 5 Ta. Through their 5 N, Ta1 and Ta3 each share edges with 8 Ta, and corners with 5 Cr and 4 Ta (Ta–N–Ta 161 to 162°). Through its 5 N, Ta2 shares edges with 4 Cr and 4 Ta, and corners with 5 Cr and 4 Ta (Ta–N–Ta 165°).", "The formation energy is relative to antiferromagnetic bcc Cr, bcc Ta and N₂ molecules.", "The magnetic order is undecided, since the lowest states are too close to rank with confidence.", "Its electrons could fill whole bands, but these overlap the next by at least 1.82 eV."]}, "run_times": {"relaxation_and_ground_state": ["The learned potential PET-OMat, first guess at the structure, which DFT may not use (12 atoms): 12 s on 4 vCPUs (AMD EPYC).", "r²SCAN single point, 2 runs (12 atoms, spin-polarised): 3.5 min (64 k-points) and 8.3 min (324 k-points, light settings) on 4 vCPUs (AMD EPYC).", "r²SCAN single point, 5 runs (spin-polarised, light settings): from 75 s (24 atoms, 200 k-points) to 5.2 min (12 atoms, 392 k-points) on 16 vCPUs (AMD EPYC), summing to 16 min.", "r²SCAN relaxation, 10 runs (spin-polarised): from 13 s (12 atoms, 324 k-points, 2 steps) to 91 s (24 atoms, 338 k-points, 5 steps) on 16 vCPUs (AMD EPYC), summing to 5.7 min.", "r²SCAN single point, 21 runs (12 atoms, light settings): from 12 s (324 k-points) to 44 s (324 k-points, spin-polarised) on 4 vCPUs (AMD EPYC), summing to 11 min.", "r²SCAN single point, 31 runs (spin-polarised): from 17 s (12 atoms, 676 k-points) to 1.7 min (24 atoms, 200 k-points, light settings) on 16 vCPUs (AMD EPYC), summing to 23 min.", "r²SCAN single point with band energies (12 atoms, 676 k-points, bands at 169 k-points, spin-polarised): 27 s on 16 vCPUs (AMD EPYC).", "r²SCAN single point with density of states (12 atoms, 162 k-points, 1,296-point k-mesh for the density of states, spin-polarised): 22 s on 16 vCPUs (AMD EPYC).", "r²SCAN+SOC single point with density of states (12 atoms, 162 k-points, 1,296-point k-mesh for the density of states): 44 s on 16 vCPUs (AMD EPYC).", "Together these used 14 vCPU-hours."]}}